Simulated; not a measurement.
{"material": "amorphous SiO₂/largely crystalline HfO₂ with an oxide layer of 75% Ba and 25% Rb", "family": "dipole layers between amorphous silica and largely crystalline hafnia", "design": {"dopant": "Ba", "codopant": "Rb", "share": 25}, "added_cations_1e14_per_cm2": {"Ba": 5.44, "Rb": 1.81}, "method": "Learned potentials made this structure. NEP89 quenched the two films, and PET-MAD relaxed them, and then, with every mass set to 25 u, melted the middle of the stack at 5000 K, held it at 3200 K for 4.5 ps, cooled it to 1400 K in 9 ps and then to 100 K, and relaxed it. r²SCAN in our DFT code at 500 eV (PAW, Γ point, dipole correction) then relaxed it for up to 12 steps, towards 0.12 eV/Å. Atoms tagged 0 stayed where the potentials put them, and those tagged 2 moved as one body. The undoped stacks' and crystalline oxides' values were calculated beforehand in our DFT code, with the same PAW files. A threshold shift is the vacuum step of a blank, which is the same stack with a layer of HfO₂, less this stack's.", "check_against_measurements": {"summary": "This method missed its check against measured shifts twice. At first, against the stack with no layer, only three of La, Al, Y, Mg and Sc had the right sign, where four were asked. The blank was brought in after that, and Ti, Ta, Sr and three lanthanides were tried, the last with Y standing in for them in the melt. Differences between layers were then 0.32 V off (root mean square), where 0.25 was allowed and predicting no change gives 0.44. Against the blank, ten of the 11 shifts were too negative, and two of the three measured as positive weren't reproduced. The most negative shift was about twice the largest reported for it, and for the four new elements with negative measured shifts, differences were no better than predicting none. So the check supports a large change's direction, and not its size. Most measured doses are unknown, and two values are inferred from abstracts. The other elements, and the gap, thickness and energy, are unchecked.", "properties": {"threshold shift": {"bar": "missed, with differences between layers 0.32 V off, where 0.25 was allowed and predicting no change gives 0.44, and two of three measured positive shifts not reproduced", "least_change_taken_as_resolved": "0.75 V"}}}, "limits": "There is no silicon channel, gate metal or fixed charge, and the layer was put at the interface by hand. The potentials have no explicit long-range electrostatics. PET-MAD's energies favour large dipoles more than r²SCAN's do, so it probably exaggerates differences between layers. The slab's free faces can set its gap. The melt's height is fixed by an assumed volume for each oxide, which the added thickness mostly repeats.", "zero_of_the_shifts": "The blank only adds HfO₂ to HfO₂, which should shift nothing, yet its vacuum step lies 0.26 ± 0.05 V from that of the stack with no layer, for an unknown cause. So the zero of these shifts is unsure by about that much, and those from the blank were mostly more negative than the measured ones.", "cells": 123, "threshold_shift_V": {"mean": -1.419, "standard_error": 0.091}, "added_thickness_angstrom": {"mean": 3.075, "standard_error": 0.031}, "slab_gap_r2SCAN_plus_HSE06_opening_eV": {"mean": 4.418, "standard_error": 0.063}, "energy_per_cation_from_crystalline_oxide_eV": {"mean": -1.542, "standard_error": 0.03}, "single_cells_shifts_V": [-0.57, -1.09, -2.99, -2.1, -3.57, 0.12, -2.17, -1.76, -1.44, -2.16, -2.59, -1.76, -1.73, -1.77, -0.27, -0.66, -3.95, -0.64, -0.21, -0.05, -2.65, -0.33, -0.47, -1.28, -2.12, -0.75, -2.68, -1.97, -2.55, -1.09, -0.4, -2.44, -3.27, -0.21, -1.41, -1.56, -1.88, -1.64, -0.84, -1.43, -2.01, -1.13, -1.01, -2.33, -1.54, 0.18, -1.22, 0.5, -1.5, -0.0, -1.32, -1.35, -2.33, -0.25, -0.97, -0.39, -3.32, -1.62, -2.88, -3.08, -0.6, -3.04, -1.82, -1.71, -1.16, -0.07, -0.85, -1.37, -0.99, -0.97, -0.45, -0.52, -2.56, -1.4, -1.61, -0.37, -0.64, -2.36, -1.71, -1.19, -1.82, -0.19, -1.67, -2.26, -2.0, -1.86, -0.52, -0.16, -3.26, -0.63, -1.03, -0.09, -0.22, -1.5, -2.19, -0.68, -1.95, -2.0, -2.82, -2.64, -2.82, -0.08, -0.62, -1.69, -0.73, -1.68, -0.73, -2.91, -3.59, -1.01, 0.22, -0.26, -0.03, -0.75, -2.29, -1.39, -0.96, -1.4, 0.0, -3.23, -2.95, -0.98, 0.17], "report": "Means over 123 cells, each ± its standard error. Learned potentials melted, quenched and relaxed them, and r²SCAN relaxed their middles further.\nLeft out: 5 because an atom of the melt reached an outer face.\nThreshold shift from the blank: −1.42 ± 0.09 V. Single cells scatter by 1.01 V, with quartiles of −2.11, −1.40 and −0.62 V.\nThat is a dipole of −0.52 ± 0.03 D for each added cation, counted positive where the hafnia's side is positive.\nFrom the stack with no layer, the shift would be −1.16 ± 0.09 V. The check against measurements didn't settle which zero is better.\nFormal ionic charges on the same atoms, with no electronic screening, would give −1.28 ± 0.36 V from the blank.\nIn 4 of the cells, HSE06 at fixed atoms moves the shift by −0.03 ± 0.02 V. That isn't included.\nNo measured shift was compared for Ba.\nNo measured shift was compared for Rb.\nBa: effective coordination number 5.2, with Ba–O bonds of 2.68 Å. Of its oxygens, 52% also bind Si and 53% Hf. Its depths have a standard deviation of 2.1 Å.\nRb: effective coordination number 5.7, with Rb–O bonds of 2.92 Å. Of its oxygens, 68% also bind Si and 40% Hf. Its depths have a standard deviation of 2.2 Å.\nAgainst the stack with no layer, Si–O–Si bridges change by −0.3 ± 0.2 a cell, and oxygens on just one Si by +0.8 ± 0.3. Against the blank, whose HfO₂ itself opens about two bridges, they change by +1.7 ± 0.2 and −3.3 ± 0.3.\nThickness added to the stack with no layer: +3.07 ± 0.03 Å. The melt was held 3.07 Å taller, by an assumed 42.3 Å³ for each added cation with its oxygen, so this thickness mostly repeats an input.\nGap of the whole slab: 4.42 ± 0.06 eV, against 5.09 in the blank. It is r²SCAN's mean of 3.50 eV, plus the 0.92 eV that HSE06 adds in 4 of the cells.\nIn r²SCAN the highest filled state lies 93% on O, with 21% in the two unmelted outer layers. In r²SCAN the lowest empty state lies 57% on O, 17% on Hf, 14% on Si, 8% on Ba, with 50% in the two unmelted outer layers. A state's shares are as our DFT code divides it among the atoms, and another division would give other shares.\nEnergy to take in a cation from BaO (space group 225, relaxed in r²SCAN in VASP) and Rb₂O (space group 225, relaxed in r²SCAN in VASP): −1.54 ± 0.03 eV. It includes what the fast quench leaves in the glass.\nr²SCAN's root mean square force on the melted atoms was 0.31 eV/Å before it relaxed them. The largest force left in a cell has a median of 0.10 eV/Å, and is at most 2.83.", "run_times": ["melt and quench of 2 cells with the learned potential PET-MAD, 64 runs (159 atoms): 1,761 to 6,635 s each on 4 vCPUs (AMD EPYC, Intel Xeon).", "r²SCAN relaxation in our DFT code, 123 runs (159 atoms): 126 to 4,817 s each on 16 vCPUs (AMD EPYC, Intel Xeon).", "HSE06 single point in our DFT code, 4 runs (159 atoms): 655 to 1,001 s each on 16 vCPUs (Intel Xeon)."]}